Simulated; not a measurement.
{"formula": "MgCu5Al7", "space_group": "Imm2", "property": "orbital make-up of the electronic states", "method": {"name": "r²SCAN, with Löwdin's projections of the states", "program": "our DFT code", "known_error": "In our tests on 61 crystals, our DFT code and VASP agreed within 0.05 eV on a centre and 1 point on a share nine times in ten, but another choice of orbitals often changes a share by 10 to 60% of itself, and typically moves a centre by 0.1 eV, or by 0.3 for an early metal's d and 0.7 for a metal's p."}, "notes": ["Our DFT code projects the states on free atoms' orbitals, made orthogonal by Löwdin's method, and our own script averages over energy, so counts and shares are approximate.", "A shell's centre is the mean energy of the middle 80% of its filled states, over all its element's atoms, and its marks are the means around their 10% and 90% points. Its count includes its share of the bonds, so a formally empty shell has one too.", "Energies are from the Fermi level, and states are counted down to −12 eV, or −17 for Al 3p. A shell may have gaps between its marks, so its centre is a mean and needn't be a level. Weight in a distant band can pull a mark far out, and the centre too.", "Densities of states are of both spins, and are converged to about 5%, except beside narrow peaks and in dips. Those at the Fermi level are averaged over about 0.1 eV, so beside a steep edge they take in its tail.", "The rest of the states lies in shells that aren't named, such as most elements' outer s, or in no orbital, as between the atoms. Most metals' empty p shells aren't projected on, so their neighbours' counts and shares take in part of that weight."], "values": {"filled_shells": {"Cu 3d": {"electrons_per_atom": 9.7, "centre_eV": -4.08, "lower_mark_eV": -5.3, "upper_mark_eV": -2.9}, "Al 3p": {"electrons_per_atom": 2.5, "centre_eV": -4.18, "lower_mark_eV": -8.4, "upper_mark_eV": -0.8}}, "states_at_the_fermi_level_per_eV_per_atom": 0.25, "mean_states_per_eV_per_atom_in_ranges_from_the_fermi_level": {"−1.5 to 0 eV": 0.3, "−0.3 to 0 eV": 0.28, "0 to 0.3 eV": 0.23, "0 to 1.5 eV": 0.26}, "shares_at_the_fermi_level_percent": {"Al 3p": 53, "Cu 3d": 11, "the rest": 35}, "states_at_the_fermi_level_per_eV_per_atom_of_its_element": {"Cu 3d": 0.075, "Al 3p": 0.25}}, "structure": {"cell": {"a": 5.011, "b": 8.667, "c": 8.571}, "sites": [["Mg", "2a", 0, 0, 0], ["Cu", "2b", 0, 0.5, 0.276], ["Cu", "8e", 0.2491, 0.2537, 0.7502], ["Al", "2a", 0, 0, 0.3544], ["Al", "2a", 0, 0, 0.6607], ["Al", "2b", 0, 0.5, 0.7314], ["Al", "4d", 0, 0.2972, 0.4951], ["Al", "4d", 0, 0.3462, 0.0102]], "relaxed_in": "r²SCAN", "starting_structure": "a calculated one from the Alexandria database"}, "ground_state": {"method": "r²SCAN", "program": "our DFT code", "energy_above_hull_meV_per_atom": 41, "magnetic_order": "none"}, "notes_on_the_results": {"notes": ["Within 1.5 eV of the Fermi level the density of states, per eV and atom and averaged over about 0.1 eV, is highest (0.40) at the upper end of that range. Within 1.5 eV of the Fermi level it is lowest (0.19) at +0.45 eV."]}, "run_times": {"this_property": ["Our DFT code, r²SCAN single point with density of states (13 atoms, 8×8×8 k-mesh, 15×15×15 k-mesh for the density of states): 60 s on 16 vCPUs (AMD EPYC)."]}}